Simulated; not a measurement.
{"formula": "Ce3YN4", "space_group": "Cmmm", "property": "magnetic ground state among collinear orders", "method": {"name": "r²SCAN", "program": "dft", "known_error": "On compounds of Ce, Yb and the actinides in our tests, it told rightly whether a magnet has a net moment or is an antiferromagnet in 29 of 41, and gave moments to 30 of 43 that have no magnetic order. Its competing phases and elements may have used any of our builds. Put on one zero, their energies agreed within 0.13 meV per atom in nine of ten, but about one magnetic run in fifty ended in another state."}, "notes": ["The moments are spins alone, and a site's is that within a sphere whose radius is about 0.4 of its atom's shortest bond.", "A label such as Ce1 counts that element's sites, in the structure's order.", "The polarisation is averaged over about 0.1 eV.", "r²SCAN leaves the 4f electron of trivalent Ce at the Fermi level, which can make an insulator a metal. A partly filled 4f shell has several states in r²SCAN, and a calculation can end in one that is up to 0.1 eV per atom above the lowest.", "r²SCAN can give a metal moments that are too large, or that the real one lacks, and can choose the wrong order.", "The moment on Ce is the spin alone, without the orbital moment, which opposes the spin and is usually larger."], "caution": "Some of these results are doubtful; see the notes after them.", "values": {"magnetic_order": "ferromagnetic", "kind_of_order_is_decided_in_this_method": false, "net_moment_μB_per_formula_unit": 2.02, "magnetisation_T": 0.18, "site_moments_μB": {"Ce1": 0.6, "Ce2": 0.56, "N1": -0.03, "N2": -0.04}, "spin_polarisation_at_fermi_level_percent": 72, "list_of_orders": [{"order": "spins opposed in none of the Ce1–Ce1 pairs at 3.56 Å, half of the Ce1–Ce2 pairs at 3.56 Å and 1/3 of the Ce2–Ce2 pairs at 5.03 Å", "energy_meV_per_magnetic_atom": -0.5}, {"order": "parallel spins", "energy_meV_per_magnetic_atom": 0}, {"order": "spins opposed in all of the Ce1–Ce1 pairs at 3.56 Å, half of the Ce1–Ce2 pairs at 3.56 Å and all of the Ce2–Ce2 pairs at 5.03 Å", "energy_meV_per_magnetic_atom": 4.0}]}, "structure": {"cell": {"a": 7.127, "b": 10.064, "c": 3.557}, "sites": [["Ce", "2a", 0, 0, 0], ["Ce", "4f", 0.25, 0.25, 0.5], ["Y", "2b", 0.5, 0, 0], ["N", "4h", 0.2537, 0, 0.5], ["N", "4i", 0, 0.2531, 0]], "relaxed_in": "r²SCAN", "starting_structure": "a calculated one from the Alexandria database"}, "ground_state": {"method": "r²SCAN", "program": "dft", "energy_above_hull_meV_per_atom": 16}, "notes_on_the_results": {"notes": ["By their coarse meshes of k-points, the list's energies can be several meV off.", "The magnetic order is undecided, since the lowest states are too close to rank with confidence. One of them has opposed spins and no net moment, and the values are for another. The pairs that N bridges at over 140° are Ce–N–Ce at 5.03 Å (179°).", "This is the lowest state found from ten collinear starts. The list's distances and energies, per Ce, are from rougher runs with fewer k-points, on the structure relaxed from parallel spins. With the full k-points, and relaxed only where that promised a gain, the best other state lies 0.5 meV per Ce higher. The list leaves out further states, from +4.9 up."]}}